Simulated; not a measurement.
{"formula": "Ca2NF", "space_group": "I4_1/amd", "property": "band gap", "method": {"name": "HSE06, without phonons or spin–orbit coupling, but for the values that name the coupling", "program": "dft", "known_error": "In our tests on 150 semiconductors to which it gave 1 to 4 eV, HSE06 missed the measured gap by 0.3 eV on average, and was up to about 1 eV too narrow in ionic ones."}, "notes": ["Coordinates of k are in the reciprocal axes of the conventional cell."], "structure": {"origin_choice": 2, "cell": {"a": 4.878, "c": 10.276}, "sites": [["Ca", "8e", 0, 0.25, 0.1043], ["N", "4a", 0, 0.75, 0.125], ["F", "4b", 0, 0.25, 0.375]], "relaxed_in": "r²SCAN", "starting_structure": "a calculated one from the Alexandria database"}, "values": {"band_gap_eV": 2.82, "gap_type": "indirect", "valence_top_at": "zone-boundary point k = (0, 0, 1)", "conduction_bottom_at": "Γ", "least_direct_gap_eV": 3.19, "least_direct_gap_at": "Γ", "band_gap_with_spin_orbit_eV": 2.82}, "ground_state": {"method": "r²SCAN", "program": "dft", "energy_above_hull_meV_per_atom": 0, "band_gap_eV": 2.22, "magnetic_order": "none"}, "notes_on_the_results": {"notes": ["Spin–orbit coupling doesn't change the gap in r²SCAN on this structure, and so is taken not to change HSE06's."]}, "run_times": {"this_property": ["HSE06 single point with band energies (8 atoms, 75 k-points, bands at 1 k-point): 12 s on 16 vCPUs (AMD EPYC).", "r²SCAN+SOC single point with band energies (8 atoms, 75 k-points, with a search for the band edges over many further k-points): 9 s on 16 vCPUs (AMD EPYC).", "Together these used 5.6 vCPU-minutes.", "Of these, the runs added for a study of the band edges with spin–orbit coupling (methods run: r²SCAN+SOC) used 2.4 vCPU-minutes.", "A calculation may also rest on runs that weren't added for it."]}}